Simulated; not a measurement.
{"formula": "InCrCl4", "space_group": "C2/c", "property": "magnetic ordering temperature, exchange couplings and magnons", "method": {"name": "r²SCAN+U+rVV10 (U = 1 eV on Cr) fit to collinear orders' energies, with a classical Monte Carlo", "program": "The DFT code and UppASD 6.0.2", "known_error": "On oxides and fluorides with a U it was mostly too low, and came within a quarter of the measured ordering temperature for 7 of 9 in our first test but only 1 of 11 in a second, where it gave 0.1 to 2 times the measured one, and it was far too high for a ferromagnetic iodide."}, "notes": ["These values belong to the calculated collinear order, which may well not be the real one, and another order would have others.", "The couplings are from the energies of collinear orders, with the relaxed crystal held. 10 runs were made, in cells of up to 24 atoms. The k-meshes have 18 to 36 points.", "The Curie–Weiss temperature is much rougher than an ordering temperature, and can have the wrong sign where couplings compete.", "A coupling's neighbours are the number of such pairs that an atom of its first site has, on average.", "With the same couplings, quantum spins S would have mean-field and Curie–Weiss temperatures (S + 1)/S times as large as these classical ones.", "With a U the couplings and magnons may still be too strong. Classical spins order too low, which can hide that in the temperature.", "The remaining notes are on the crystal's structure and ground state.", "In our tests on five chlorides and bromides, the gap in r²SCAN with a U was up to 1.5 eV too narrow.", "r²SCAN+U+rVV10 can choose the wrong magnetic order, or give one to a crystal that really has none."], "caution": "Some of these results are doubtful; see the notes after them.", "values": {"curie_temperature_K": null, "mean_field_temperature_K": 39, "curie_weiss_temperature_K": 39, "model_keeps_the_order": true, "magnon_bandwidth_meV": 14, "mean_spins_with_what_they_induce_μB": {"Cr": 3.0}, "chief_couplings": [{"pair": "Cr–Cr", "distance_Å": 3.5, "neighbours": 2, "J_meV": 5.07}]}, "structure": {"cell": {"a": 9.118, "b": 12.738, "c": 5.936, "beta": 114.53}, "sites": [["In", "4e", 0, 0.1521, 0.25], ["Cr", "4e", 0, 0.5727, 0.25], ["Cl", "8f", 0.1634, 0.4415, 0.177], ["Cl", "8f", 0.1547, 0.2965, 0.6862]], "relaxed_in": "r²SCAN+U+rVV10 (U = 1 eV on Cr)", "starting_structure": "a calculated one from the Alexandria database"}, "ground_state": {"method": "r²SCAN+U+rVV10", "program": "dft", "energy_above_hull_meV_per_atom": 61, "magnetic_order": "ferromagnetic", "kind_of_order_is_decided_in_this_method": false}, "notes_on_the_results": {"notes": ["They are fitted to E = −Σ J e·e over pairs of unit vectors, so a positive J favours parallel spins. There are 3 couplings, out to 6.2 Å, which take in those of longer bonds. Of the couplings, 2 are too small to tell from none, and taken as none. The fit misses the energies by 0.20 meV per spin, where those energies span 10 meV per spin. So large a misfit could hide weak couplings that matter, so the results are rough.", "All of one atom's couplings add up to: Cr +10.1 meV.", "In the model this order is stable against every small turn, so no spiral, canting or other order lies lower.", "In a classical Monte Carlo (UppASD) it orders at 1.2 K, against 39 K in mean field. Its couplings of over a twentieth of the strongest join the spins only into chains. The Monte Carlo's figure then rests on what little holds the order together, and on the shape of the sample that was simulated, so it isn't given as a value. Whether and where the real crystal orders would also depend on quantum fluctuations and on the anisotropy, which is left out.", "The magnons are from linear spin-wave theory without anisotropy, and some spins twist almost freely, at least in one direction, so no stiffness is given for the long waves.", "The remaining notes are on the crystal's structure and ground state.", "The crystal's relaxation moved far from the starting structure.", "The magnetic order is undecided, since the lowest states are too close to rank with confidence.", "The gap depends on the order: in r²SCAN+U+rVV10 and on the same k-points, another state, with opposed spins and no net moment, has a gap that is 0.13 eV wider."]}, "run_times": {"this_property": ["r²SCAN+U+rVV10 single point, 2 runs (12 atoms, 36 k-points, spin-polarised): 35 to 47 s each on 4 vCPUs (Intel Xeon).", "r²SCAN+U+rVV10 single point, 8 runs (24 atoms, spin-polarised): from 7 s (20 k-points) to 22 s (18 k-points) on 16 vCPUs, summing to 2.0 min.", "UppASD, classical Heisenberg Monte Carlo temperature scan with the model's ground state and spin waves (2 spins and 2 couplings per cell, supercells of some thousands of spins): 33 s on 16 vCPUs (AMD EPYC).", "Together these used 47 vCPU-minutes."]}}